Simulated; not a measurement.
{"series": "Si–O pairs in conductors", "what_changes": "the host", "about": "These values are gathered from the members' own records, and the series may have further members that aren't given here. A pair of members is compared in the methods that have both. The methods disagree on it if two put it in opposite orders, each by more than any stated margin, and it's otherwise too close to tell if one is within that margin. Signs are counted likewise. A percentage is null where the mean size is within the margin. Agreement between methods doesn't show that they're right.", "quantities": [{"quantity": "the greatest binding energy among the forms calculated, positive where the two attract, in eV", "methods_and_checks": [{"for": ["Al, with Si (in place of Al) and O (between the sites)"], "about": "Plane-wave PAW DFT in VASP 6.6.1, at 0 K and with no zero-point energy, in one periodic supercell of the ideal crystal. The learned potential PET-MAD proposed starts, and r²SCAN relaxed them. PBEsol and RPBE are single points on those structures, scaled to each one's own volume, and might themselves prefer others. r²SCAN is corrected to a denser k-mesh, on which the other two ran self-consistently. All three share r²SCAN's correction for elastic images. Against five measured pairs of substitutional metals in Cu and Ag, r²SCAN's mean error is 0.03 eV (29%), and it missed our mark on their differences, so close members may be out of order. It binds six measured pairs with interstitial guests in Nb and Ta 8 to 80% too weakly, which met our mark for two interstitials, and missed it for an interstitial with a substitutional guest. Compounds haven't been checked. In three tests in Al and Cu, a larger cell moved r²SCAN's values by 0.001 to 0.08 eV (2 to 60%)."}, {"for": ["Cu, with Si (in place of Cu) and O (between the sites)", "CuAl₂, with Si (in place of Cu) and O (between the sites)", "Ir, with Si (in place of Ir) and O (off-centre in a vacancy of Ir)", "Mo, with Si (in place of Mo) and O (between the sites)", "NiAl, with Si (in place of Al) and O (off-centre in a vacancy of Ni)", "Ru, with Si (in place of Ru) and O (between the sites)", "RuAl, with Si (in place of Al) and O (between the sites)"], "about": "Plane-wave PAW DFT in VASP 6.6.1, at 0 K and with no zero-point energy, in one periodic supercell of the ideal crystal. The learned potential PET-MAD proposed starts, and r²SCAN relaxed them. PBEsol and RPBE are single points on those structures, scaled to each one's own volume, and might themselves prefer others. All three share r²SCAN's corrections for a denser k-mesh and for elastic images. Against five measured pairs of substitutional metals in Cu and Ag, r²SCAN's mean error is 0.03 eV (29%), and it missed our mark on their differences, so close members may be out of order. It binds six measured pairs with interstitial guests in Nb and Ta 8 to 80% too weakly, which met our mark for two interstitials, and missed it for an interstitial with a substitutional guest. Compounds haven't been checked. In three tests in Al and Cu, a larger cell moved r²SCAN's values by 0.001 to 0.08 eV (2 to 60%)."}], "members": [{"member": "Al, with Si (in place of Al) and O (between the sites)", "note": "r²SCAN's are 3.29 Å apart. Its own record lists doubts.", "r²SCAN": 0.041, "PBEsol": 0.022, "RPBE": 0.021}, {"member": "Cu, with Si (in place of Cu) and O (between the sites)", "note": "r²SCAN's are 1.67 Å apart.", "r²SCAN": 0.644, "PBEsol": 0.646, "RPBE": 0.758}, {"member": "CuAl₂, with Si (in place of Cu) and O (between the sites)", "note": "r²SCAN's are 3.09 Å apart. Its own record lists doubts.", "r²SCAN": 0.007, "PBEsol": -0.001, "RPBE": -0.004}, {"member": "Ir, with Si (in place of Ir) and O (off-centre in a vacancy of Ir)", "note": "r²SCAN's are 1.70 Å apart. Its own record lists doubts.", "r²SCAN": 1.339, "PBEsol": 1.234, "RPBE": 1.248}, {"member": "Mo, with Si (in place of Mo) and O (between the sites)", "note": "r²SCAN's are 1.73 Å apart. Its own record lists doubts.", "r²SCAN": 0.871, "PBEsol": 0.822, "RPBE": 0.791}, {"member": "NiAl, with Si (in place of Al) and O (off-centre in a vacancy of Ni)", "note": "r²SCAN's are 3.79 Å apart. Its own record lists doubts.", "r²SCAN": 0.055, "PBEsol": 0.053, "RPBE": 0.057}, {"member": "Ru, with Si (in place of Ru) and O (between the sites)", "note": "r²SCAN's are 1.67 Å apart. Its own record lists doubts.", "r²SCAN": 1.323, "PBEsol": 1.329, "RPBE": 1.253}, {"member": "RuAl, with Si (in place of Al) and O (between the sites)", "note": "r²SCAN's are 4.46 Å apart.", "r²SCAN": 0.001, "PBEsol": 0.001, "RPBE": 0.006}], "agreement": {"margin": 0.02, "all methods": {"on_each_member's_sign": {"agree": 6, "disagree": 0, "too_close_to_tell": 2}, "on_each_pair's_order": {"agree": 24, "disagree": 0, "too_close_to_tell": 4}}, "PBEsol against r²SCAN": {"on_each_member's_sign": {"agree": 6, "disagree": 0, "too_close_to_tell": 2}, "on_each_pair's_order": {"agree": 25, "disagree": 0, "too_close_to_tell": 3}, "mean_difference": -0.0219, "mean_absolute_difference_as_percent_of_the_mean_size": 4.5, "mean_absolute_difference_in_changes_between_members_as_percent_of_their_mean_size": 5.8}, "RPBE against r²SCAN": {"on_each_member's_sign": {"agree": 6, "disagree": 0, "too_close_to_tell": 2}, "on_each_pair's_order": {"agree": 24, "disagree": 0, "too_close_to_tell": 4}, "mean_difference": -0.0189, "mean_absolute_difference_as_percent_of_the_mean_size": 9.2, "mean_absolute_difference_in_changes_between_members_as_percent_of_their_mean_size": 11.0}}}, {"quantity": "the binding energy of the closest form calculated (r²SCAN's lowest of any within 0.15 Å of the least distance), positive where the two attract, in eV", "methods_and_checks": [{"for": ["Al, with Si (in place of Al) and O (between the sites)"], "about": "Plane-wave PAW DFT in VASP 6.6.1, at 0 K and with no zero-point energy, in one periodic supercell of the ideal crystal. The learned potential PET-MAD proposed starts, and r²SCAN relaxed them. PBEsol and RPBE are single points on those structures, scaled to each one's own volume, and might themselves prefer others. r²SCAN is corrected to a denser k-mesh, on which the other two ran self-consistently. All three share r²SCAN's correction for elastic images. Against five measured pairs of substitutional metals in Cu and Ag, r²SCAN's mean error is 0.03 eV (29%), and it missed our mark on their differences, so close members may be out of order. It binds six measured pairs with interstitial guests in Nb and Ta 8 to 80% too weakly, which met our mark for two interstitials, and missed it for an interstitial with a substitutional guest. Compounds haven't been checked. In three tests in Al and Cu, a larger cell moved r²SCAN's values by 0.001 to 0.08 eV (2 to 60%)."}, {"for": ["Cu, with Si (in place of Cu) and O (between the sites)", "CuAl₂, with Si (in place of Cu) and O (between the sites)", "Ir, with Si (in place of Ir) and O (off-centre in a vacancy of Ir)", "Mo, with Si (in place of Mo) and O (between the sites)", "NiAl, with Si (in place of Al) and O (off-centre in a vacancy of Ni)", "Ru, with Si (in place of Ru) and O (between the sites)", "RuAl, with Si (in place of Al) and O (between the sites)"], "about": "Plane-wave PAW DFT in VASP 6.6.1, at 0 K and with no zero-point energy, in one periodic supercell of the ideal crystal. The learned potential PET-MAD proposed starts, and r²SCAN relaxed them. PBEsol and RPBE are single points on those structures, scaled to each one's own volume, and might themselves prefer others. All three share r²SCAN's corrections for a denser k-mesh and for elastic images. Against five measured pairs of substitutional metals in Cu and Ag, r²SCAN's mean error is 0.03 eV (29%), and it missed our mark on their differences, so close members may be out of order. It binds six measured pairs with interstitial guests in Nb and Ta 8 to 80% too weakly, which met our mark for two interstitials, and missed it for an interstitial with a substitutional guest. Compounds haven't been checked. In three tests in Al and Cu, a larger cell moved r²SCAN's values by 0.001 to 0.08 eV (2 to 60%)."}], "members": [{"member": "Al, with Si (in place of Al) and O (between the sites)", "note": "r²SCAN's are 1.88 Å apart. Its own record lists doubts.", "r²SCAN": -0.456, "PBEsol": -0.409, "RPBE": -0.421}, {"member": "Cu, with Si (in place of Cu) and O (between the sites)", "note": "r²SCAN's are 1.67 Å apart.", "r²SCAN": 0.644, "PBEsol": 0.646, "RPBE": 0.758}, {"member": "CuAl₂, with Si (in place of Cu) and O (between the sites)", "note": "r²SCAN's are 3.09 Å apart. Its own record lists doubts.", "r²SCAN": 0.007, "PBEsol": -0.001, "RPBE": -0.004}, {"member": "Ir, with Si (in place of Ir) and O (off-centre in a vacancy of Ir)", "note": "r²SCAN's are 1.70 Å apart. Its own record lists doubts.", "r²SCAN": 1.339, "PBEsol": 1.234, "RPBE": 1.248}, {"member": "Mo, with Si (in place of Mo) and O (between the sites)", "note": "r²SCAN's are 1.73 Å apart. Its own record lists doubts.", "r²SCAN": 0.871, "PBEsol": 0.822, "RPBE": 0.791}, {"member": "NiAl, with Si (in place of Al) and O (off-centre in a vacancy of Ni)", "note": "r²SCAN's are 2.63 Å apart. Its own record lists doubts.", "r²SCAN": -0.271, "PBEsol": -0.291, "RPBE": -0.187}, {"member": "Ru, with Si (in place of Ru) and O (between the sites)", "note": "r²SCAN's are 1.67 Å apart. Its own record lists doubts.", "r²SCAN": 1.323, "PBEsol": 1.329, "RPBE": 1.253}, {"member": "RuAl, with Si (in place of Al) and O (between the sites)", "note": "r²SCAN's are 1.74 Å apart.", "r²SCAN": -0.395, "PBEsol": -0.353, "RPBE": -0.317}], "agreement": {"margin": 0.02, "all methods": {"on_each_member's_sign": {"agree": 7, "disagree": 0, "too_close_to_tell": 1}, "on_each_pair's_order": {"agree": 27, "disagree": 0, "too_close_to_tell": 1}}, "PBEsol against r²SCAN": {"on_each_member's_sign": {"agree": 7, "disagree": 0, "too_close_to_tell": 1}, "on_each_pair's_order": {"agree": 27, "disagree": 0, "too_close_to_tell": 1}, "mean_difference": -0.0106, "mean_absolute_difference_as_percent_of_the_mean_size": 5.3, "mean_absolute_difference_in_changes_between_members_as_percent_of_their_mean_size": 6.4}, "RPBE against r²SCAN": {"on_each_member's_sign": {"agree": 7, "disagree": 0, "too_close_to_tell": 1}, "on_each_pair's_order": {"agree": 27, "disagree": 0, "too_close_to_tell": 1}, "mean_difference": 0.00738, "mean_absolute_difference_as_percent_of_the_mean_size": 10.6, "mean_absolute_difference_in_changes_between_members_as_percent_of_their_mean_size": 10.9}}}]}